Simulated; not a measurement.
{"material": "amorphous SiO₂/largely crystalline HfO₂ with an oxide layer of 50% Cs and 50% Hg", "family": "dipole layers between amorphous silica and largely crystalline hafnia", "design": {"dopant": "Hg", "codopant": "Cs", "share": 50}, "added_cations_1e14_per_cm2": {"Cs": 3.63, "Hg": 3.63}, "method": "Learned potentials made this structure. NEP89 quenched the two films, and PET-MAD relaxed them, and then, with every mass set to 25 u, melted the middle of the stack at 5000 K, held it at 3200 K for 4.5 ps, cooled it to 1400 K in 9 ps and then to 100 K, and relaxed it. r²SCAN at 500 eV (PAW, Γ point, dipole correction) then relaxed it for up to 12 steps, towards 0.12 eV/Å. Atoms tagged 0 stayed where the potentials put them, and those tagged 2 moved as one body. The undoped stacks' and crystalline oxides' values were calculated beforehand in the DFT code, with the same PAW files. A threshold shift is the vacuum step of a blank, which is the same stack with a layer of HfO₂, less this stack's.", "check_against_measurements": "This method missed its check: for six elements, differences between mean shifts were 0.32 V off, where 0.25 was allowed and predicting no change gives 0.44. That supports a large change's direction, and not its size. The other quantities are unchecked. No measured shift was compared for Cs. No measured shift was compared for Hg.", "limits": "There is no silicon channel, gate metal or fixed charge, and the layer was put at the interface by hand. The potentials have no explicit long-range electrostatics. PET-MAD's energies favour large dipoles more than r²SCAN's do, so it probably exaggerates differences between layers. The slab's free faces can set its gap. The melt's height is fixed by an assumed volume for each oxide, which the added thickness mostly repeats.", "note": "This is one small glass. Its step scatters from glass to glass by 0.6 to 1.2 V, depending on the layer, so only the mean of many is a prediction. A state's shares are as the DFT code divides it among the atoms, and another division would give other shares.", "zero_of_the_shifts": "The blank only adds HfO₂ to HfO₂, which should shift nothing, yet its vacuum step lies 0.26 ± 0.05 V from that of the stack with no layer, for an unknown cause. So the zero of these shifts is unsure by about that much, and those from the blank were mostly more negative than the measured ones.", "threshold_shift_of_all_cells_V": {"mean": -1.656, "standard_error": 0.107, "cells": 99, "mean_from_the_stack_with_no_layer": -1.392}, "left_out_of_the_mean_because": "the gap was under 0.2 eV", "r2SCAN": {"vacuum_step_hafnia_less_silica_eV": -0.893, "slab_gap_eV": 0.057, "highest_filled_state_shares": {"O": 0.95, "Si": 0.02, "Hf": 0.01, "Cs": 0.01, "Hg": 0.01}, "lowest_empty_state_shares": {"O": 0.92, "Si": 0.01, "Hf": 0.03, "Cs": 0.0, "Hg": 0.04}, "threshold_shift_V": -0.496, "largest_force_left_eV_per_angstrom": 0.084, "dopants": {"Cs": {"effective_coordination_number": 5.3, "oxygen_bond_angstrom": 3.099, "share_of_its_oxygens_on_Si": 0.55, "share_of_its_oxygens_on_Hf": 0.5}, "Hg": {"effective_coordination_number": 1.67, "oxygen_bond_angstrom": 2.048, "share_of_its_oxygens_on_Si": 0.5, "share_of_its_oxygens_on_Hf": 0.5}}, "Si_O_Si_bridges": 46, "oxygens_on_one_Si": 5, "O_O_bonds": 0}, "structure_from_the_learned_potentials": {"cell_angstrom": [10.5, 10.5, 30.0], "elements": "O O O Si O O Si Si O O O O O O Si O O Si Si O O O Si O O Si Si Si Si O O O Si Si O O O O O O O O O Si O Si O O O O O O Si Si Si O Si O Si O Si O O Si O Si Si O O O O O O O Hf O O O Hf O O O Hf O O O O Hf Hf Hf O Hf Hf Hf O Hf Hf O Hf O Hf Hf O O O Hf Hf O O O O O Hf O O O Hf O O O Hf Hf O Hf O Hf Hf O O O O O O O O O Hf O O O O O O O O Cs O O O Hg Cs O Hg O Hg Cs Hg Cs", "tags": "00101011101100111000011000001111010101111000110011001100011111110000110021212221121112122211212111211121221221111212221222212111111222112222121211111111111111", "positions_angstrom": [[1.993, 1.491, 9.036], [4.124, 2.274, 7.639], [1.528, 8.267, 15.063], [9.264, 4.665, 6.115], [8.632, 8.786, 10.146], [5.684, 2.677, 5.608], [4.702, 9.88, 9.709], [3.762, 4.015, 11.378], [8.247, 0.79, 10.461], [8.797, 4.752, 7.669], [7.387, 8.363, 12.457], [0.764, 5.844, 10.001], [2.145, 7.383, 8.099], [10.11, 0.345, 8.791], [6.507, 5.285, 10.781], [10.04, 6.555, 15.253], [3.525, 3.548, 9.852], [0.971, 0.713, 8.029], [4.201, 2.12, 6.033], [4.209, 0.537, 5.671], [8.827, 8.846, 6.124], [4.085, 2.69, 12.27], [8.732, 10.219, 9.367], [0.707, 1.694, 6.746], [6.186, 9.282, 6.104], [2.077, 8.446, 6.866], [9.853, 7.606, 6.434], [4.667, 9.713, 6.492], [4.996, 1.36, 12.038], [2.554, 6.913, 11.34], [7.717, 4.792, 11.748], [6.594, 4.542, 9.334], [0.854, 7.152, 9.064], [9.085, 3.946, 11.414], [7.365, 2.613, 7.738], [5.052, 5.012, 11.438], [4.688, 10.034, 8.081], [3.51, 8.909, 10.06], [0.861, 6.571, 13.037], [0.917, 8.448, 10.073], [4.838, 0.38, 13.314], [10.065, 7.369, 8.061], [2.804, 2.816, 5.46], [7.881, 3.848, 8.656], [4.57, 0.773, 10.575], [8.016, 1.302, 11.964], [1.689, 9.894, 7.471], [1.978, 3.761, 7.737], [10.425, 4.631, 11.918], [6.746, 6.838, 10.463], [3.549, 8.567, 6.191], [7.71, 10.076, 8.128], [2.257, 8.497, 11.044], [1.3, 5.774, 11.633], [2.926, 2.761, 8.606], [8.186, 3.61, 5.442], [1.425, 3.113, 6.352], [6.094, 9.295, 10.294], [7.239, 8.312, 10.848], [8.332, 0.197, 13.083], [8.268, 9.136, 13.62], [9.015, 2.541, 12.262], [6.524, 1.9, 12.018], [0.326, 7.527, 14.224], [9.304, 6.249, 5.698], [7.235, 2.443, 6.116], [7.643, 9.903, 6.517], [7.726, 0.898, 5.826], [8.924, 3.494, 9.853], [2.399, 4.56, 12.009], [0.268, 4.088, 5.781], [0.856, 7.983, 5.883], [8.155, 4.839, 24.506], [6.692, 7.861, 20.072], [1.611, 3.086, 24.13], [1.712, 4.844, 20.737], [8.153, 1.34, 24.502], [0.14, 10.088, 22.744], [9.526, 8.337, 23.031], [9.36, 8.586, 17.435], [5.397, 1.517, 17.096], [0.138, 3.089, 22.743], [7.758, 9.668, 17.034], [7.919, 0.817, 15.989], [9.491, 4.596, 20.991], [2.862, 10.094, 22.547], [4.07, 8.324, 20.899], [1.612, 10.087, 24.132], [1.612, 6.586, 24.126], [6.862, 6.587, 24.134], [6.772, 1.647, 20.283], [5.153, 1.331, 19.066], [4.278, 8.339, 23.028], [2.51, 10.014, 20.395], [2.906, 8.339, 24.498], [8.068, 10.304, 20.33], [5.944, 6.1, 20.521], [4.542, 6.585, 19.044], [6.859, 3.086, 24.13], [7.584, 8.91, 15.025], [0.164, 4.824, 19.384], [2.73, 3.033, 20.377], [0.463, 1.338, 24.558], [9.367, 3.172, 18.791], [2.906, 4.836, 24.496], [9.526, 1.337, 23.031], [0.196, 1.398, 18.832], [5.715, 8.341, 24.558], [5.388, 3.086, 22.74], [1.054, 9.937, 18.876], [6.59, 10.123, 18.88], [9.332, 1.361, 20.906], [5.242, 8.548, 18.856], [2.864, 6.589, 22.542], [3.898, 10.115, 18.872], [5.39, 6.589, 22.744], [4.273, 1.336, 23.03], [0.465, 4.84, 24.556], [9.48, 6.324, 18.913], [8.114, 10.088, 22.547], [6.861, 10.087, 24.13], [9.524, 4.838, 23.031], [8.156, 8.337, 24.504], [8.137, 3.15, 20.382], [0.465, 8.335, 24.557], [2.766, 6.598, 20.366], [10.45, 8.066, 19.098], [1.496, 6.486, 18.762], [0.637, 1.256, 16.836], [1.544, 1.345, 20.446], [4.123, 3.028, 18.992], [8.112, 6.587, 22.548], [0.14, 6.587, 22.736], [5.714, 4.837, 24.555], [6.032, 8.44, 17.078], [4.249, 5.01, 21.004], [4.277, 4.837, 23.026], [5.712, 1.337, 24.557], [2.859, 3.083, 22.543], [2.905, 1.339, 24.506], [1.387, 3.223, 18.761], [8.11, 3.091, 22.546], [9.338, 8.724, 20.677], [5.392, 10.088, 22.738], [4.026, 1.265, 20.913], [7.632, 5.972, 16.884], [1.537, 8.211, 20.641], [2.184, 9.439, 12.29], [8.95, 0.32, 18.614], [1.004, 9.935, 16.079], [3.14, 4.521, 16.781], [9.817, 8.659, 13.606], [5.329, 0.941, 15.22], [6.915, 4.617, 19.813], [9.244, 2.263, 15.572], [1.281, 1.421, 12.697], [10.081, 4.533, 14.846], [4.334, 7.988, 13.761]]}, "structure_after_r2SCAN": {"cell_angstrom": [10.5, 10.5, 30.0], "elements": "O O O Si O O Si Si O O O O O O Si O O Si Si O O O Si O O Si Si Si Si O O O Si Si O O O O O O O O O Si O Si O O O O O O Si Si Si O Si O Si O Si O O Si O Si Si O O O O O O O Hf O O O Hf O O O Hf O O O O Hf Hf Hf O Hf Hf Hf O Hf Hf O Hf O Hf Hf O O O Hf Hf O O O O O Hf O O O Hf O O O Hf Hf O Hf O Hf Hf O O O O O O O O O Hf O O O O O O O O Cs O O O Hg Cs O Hg O Hg Cs Hg Cs", "tags": "00101011101100111000011000001111010101111000110011001100011111110000110021212221121112122211212111211121221221111212221222212111111222112222121211111111111111", "positions_angstrom": [[1.993, 1.491, 9.036], [4.124, 2.274, 7.639], [1.229, 8.306, 15.106], [9.264, 4.665, 6.115], [8.599, 8.796, 10.136], [5.684, 2.677, 5.608], [4.654, 9.921, 9.692], [3.74, 4.066, 11.353], [8.232, 0.808, 10.451], [8.797, 4.752, 7.669], [7.243, 8.319, 12.36], [0.794, 5.871, 10.035], [2.145, 7.383, 8.099], [10.11, 0.345, 8.791], [6.475, 5.315, 10.726], [9.775, 6.53, 15.271], [3.508, 3.585, 9.84], [0.971, 0.713, 8.029], [4.201, 2.12, 6.033], [4.209, 0.537, 5.671], [8.827, 8.846, 6.124], [4.059, 2.745, 12.251], [8.726, 10.232, 9.361], [0.707, 1.694, 6.746], [6.186, 9.282, 6.104], [2.077, 8.446, 6.866], [9.853, 7.606, 6.434], [4.667, 9.713, 6.492], [4.913, 1.387, 11.957], [2.425, 7.024, 11.495], [7.68, 4.848, 11.723], [6.571, 4.507, 9.324], [0.854, 7.152, 9.064], [9.03, 3.959, 11.419], [7.365, 2.613, 7.738], [5.023, 5.073, 11.411], [4.688, 10.034, 8.081], [3.452, 8.982, 10.142], [0.792, 6.494, 13.149], [0.877, 8.469, 10.045], [4.628, 0.346, 13.152], [10.065, 7.369, 8.061], [2.804, 2.816, 5.46], [7.881, 3.848, 8.656], [4.521, 0.857, 10.472], [7.954, 1.3, 11.946], [1.689, 9.894, 7.471], [1.978, 3.761, 7.737], [10.377, 4.635, 11.91], [6.705, 6.845, 10.314], [3.549, 8.567, 6.191], [7.71, 10.076, 8.128], [2.16, 8.577, 11.054], [1.222, 5.77, 11.689], [2.926, 2.761, 8.606], [8.186, 3.61, 5.442], [1.425, 3.113, 6.352], [6.04, 9.336, 10.268], [7.173, 8.312, 10.749], [8.258, 0.171, 13.056], [8.107, 9.092, 13.504], [8.925, 2.56, 12.278], [6.456, 1.869, 12.003], [0.114, 7.465, 14.247], [9.304, 6.249, 5.698], [7.235, 2.443, 6.116], [7.643, 9.903, 6.517], [7.726, 0.898, 5.826], [8.91, 3.498, 9.863], [2.387, 4.616, 12.005], [0.268, 4.088, 5.781], [0.856, 7.983, 5.883], [7.332, 4.901, 24.198], [5.902, 8.136, 19.843], [0.787, 3.148, 23.822], [0.925, 4.886, 20.407], [7.329, 1.402, 24.194], [-0.684, 10.15, 22.437], [8.702, 8.399, 22.723], [8.724, 8.624, 17.216], [4.325, 1.912, 16.799], [-0.686, 3.151, 22.435], [7.024, 9.657, 16.74], [6.914, 0.892, 15.852], [8.713, 4.649, 20.649], [2.039, 10.156, 22.239], [3.283, 8.403, 20.562], [0.788, 10.149, 23.824], [0.788, 6.648, 23.818], [6.039, 6.649, 23.826], [5.949, 1.707, 19.96], [4.313, 1.433, 18.772], [3.454, 8.401, 22.72], [1.752, 10.068, 20.119], [2.082, 8.401, 24.19], [7.156, 10.242, 20.065], [5.194, 6.288, 20.309], [3.847, 6.695, 18.736], [6.035, 3.148, 23.823], [7.327, 8.884, 14.866], [-0.624, 4.851, 19.057], [1.88, 3.062, 20.112], [-0.361, 1.4, 24.25], [8.5, 3.175, 18.481], [2.082, 4.898, 24.188], [8.702, 1.399, 22.723], [-0.662, 1.418, 18.674], [4.891, 8.403, 24.251], [4.564, 3.148, 22.432], [0.269, 9.973, 18.635], [5.741, 10.27, 18.48], [8.483, 1.358, 20.526], [4.446, 8.66, 18.519], [2.041, 6.651, 22.234], [3.086, 10.192, 18.523], [4.566, 6.651, 22.436], [3.449, 1.398, 22.723], [-0.359, 4.902, 24.248], [8.649, 6.386, 18.594], [7.29, 10.15, 22.239], [6.037, 10.149, 23.822], [8.7, 4.9, 22.723], [7.332, 8.399, 24.196], [7.289, 3.21, 20.101], [-0.359, 8.397, 24.249], [2.011, 6.634, 20.07], [9.722, 8.112, 18.944], [0.682, 6.53, 18.499], [-0.275, 1.213, 16.618], [0.707, 1.367, 20.212], [3.327, 3.164, 18.814], [7.289, 6.649, 22.24], [-0.684, 6.649, 22.429], [4.89, 4.899, 24.247], [5.344, 8.443, 16.756], [3.497, 5.167, 20.697], [3.453, 4.899, 22.718], [4.888, 1.399, 24.249], [2.035, 3.145, 22.235], [2.081, 1.401, 24.198], [0.541, 3.208, 18.485], [7.286, 3.153, 22.238], [8.529, 8.744, 20.442], [4.568, 10.15, 22.43], [3.199, 1.286, 20.584], [6.667, 5.791, 16.705], [0.771, 8.254, 20.387], [1.997, 9.529, 12.298], [8.187, 0.113, 18.332], [0.456, 9.973, 15.953], [2.537, 4.532, 16.512], [9.621, 8.539, 13.522], [4.585, 1.101, 15.037], [6.138, 4.772, 19.624], [8.367, 2.273, 15.485], [1.217, 1.588, 12.805], [9.426, 4.524, 14.96], [4.179, 7.993, 13.832]]}, "run_times": ["melt and quench of 2 cells with the learned potential PET-MAD, 64 runs (158 atoms): 2,548 to 8,130 s each on 4 vCPUs (AMD EPYC, Intel Xeon).", "r²SCAN relaxation, 119 runs (158 atoms): 164 to 1,508 s each on 16 vCPUs (AMD EPYC, Intel Xeon).", "HSE06 single point, 3 runs (158 atoms): 474 to 675 s each on 16 vCPUs (AMD EPYC)."]}